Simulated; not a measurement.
{"title": "Selective deposition: MoO₂Cl₂ [dichlorodioxomolybdenum] on a layer of the inhibitor Hthd [2,2,6,6-tetramethyl-3,5-heptanedione (enol)] on bare Mo(110)", "layer": {"each_molecule_binds_by": "Hthd → C₁₁H₁₉O₂* + ½ H₂", "molecules_in_the_full_cell": 2, "molecules_per_nm2": 1.3, "note": "The layer is taken as given here, whether or not it would form and last at a process's temperature."}, "notation": "A star marks what is bound to the surface, and an inhibitor's group is written as its formula in square brackets.", "series": [{"series": "Selective deposition: MoO₂Cl₂ [dichlorodioxomolybdenum] on a layer of Hthd [2,2,6,6-tetramethyl-3,5-heptanedione (enol)] on each surface", "what_changes": "the surface"}, {"series": "Selective deposition: each precursor on a layer of Hthd [2,2,6,6-tetramethyl-3,5-heptanedione (enol)] on bare Mo(110)", "what_changes": "the precursor"}, {"series": "Selective deposition: MoO₂Cl₂ [dichlorodioxomolybdenum] on a layer of each inhibitor on bare Mo(110)", "what_changes": "the inhibitor"}], "method": {"slab": "The slab was cut from the bulk crystal, with 4 atomic layers. The lowest 2 are held at the bulk's places. Its pattern was then repeated in a wider cell. Learned potentials proposed the layer's packing. For this record DFT relaxed all but the 44 held atoms of the slab's 152 (Mo₈₈C₂₂H₃₈O₄), in a periodic cell of 12.96 by 13.34 Å at 117° (1.54 nm²) that is 25 Å high. Those atoms and that height are the full layer's.", "dft": "Plane-wave PAW DFT, with a cutoff of 540 eV (around which the plane waves fade out), a 2×2 mesh of k-points shifted from Γ by 0.5 and 0.5 of a step, Gaussian smearing of 0.2 eV and a dipole correction. Each gas is one molecule in a box, at the same cutoff. Structures were converged on r²SCAN+rVV10's own forces, to 0.05 eV/Å, or at worst 0.1, unless a doubt says otherwise, by our optimiser, in which a learned potential only chooses the next point. Each energy is then a single point with a search for lower electronic states, magnetic ones included. The values in optB88-vdW and rev-vdW-DF2 are such single points on r²SCAN+rVV10's structures, and not those methods' own minima or saddles.", "search": "The structures were proposed by the potential PET-MAD (PET-MAD-S 1.6, learned from r²SCAN without spin), with D3(BJ) added. For binding, the whole precursor was dropped on the layer from up to 32 starts, and the lowest were briefly annealed with the layer. A reaction's own start counts as bound too, unless the potential's way in to it has a hump that would hinder it. A lower start behind such a hump is noted, or listed as a reaction if it binds by over 1.8 eV. Each search's energies count from the lowest, in DFT, of a few forms of the layer alone, among them any lower one that it had itself made. These reactions were searched, unless a note says otherwise: the sort that is fastest on the clean face and up to two others, at the roomiest places that the layer leaves, and the likeliest of a few sorts of attack on the inhibitor. For each, the precursor was lowered into the layer from up to 32 starts, held with its bonds half made, and annealed. The lowest structures were climbed to saddles, or scanned along those bonds. Where the top was low, the precursor was also drawn back out by stages, to look for a higher point on its way in. DFT then converged the best path's top and its products, but didn't follow the path between them. A saddle has a negative curvature in DFT along the reacting bonds, and may have soft unstable motions besides. Where none was reached, the top is a structure that springs held, without the springs' energy, which can lie above or below the true saddle. Where the way in has a top too, the values are for the one whose free energy at 500 K is estimated to be higher, and each rate takes whichever is higher by its own method and temperature. A second learned potential also annealed some of the best structures, and its structure is used where DFT found that clearly lower. A lower pose or path, or another reaction altogether, may exist.", "states": "All of these are r²SCAN+rVV10's, unless a key names another method. An atom's number is its place in the cell, and a bonded neighbour is any atom within about 1.3 times the sum of the covalent radii, which at a saddle can be a mere contact. Energies count from the surface before the step, with any arriving gas far away. The dipole is the whole cell's, and is positive where its positive end is on top. The room above a site is the mean distance to the inhibitors' nearest heavy atom from points 1.5, 3 and 4.5 Å above it, each counted up to 6 Å. Positions are those of the precursor and the atoms that hold it, with the vacuum along +z.", "rates": "Rates are by transition-state theory, from each named method's energies on r²SCAN+rVV10's structures, with a value for each temperature. The spread is the range of the methods' logarithms. rev-vdW-DF2 and optB88-vdW are close kin, so their agreement shows little. Gases are ideal, with their translation, rigid rotation, symmetry number and spin. Vibrations from the clean face are r²SCAN+rVV10's harmonic ones for the same sort of state without the inhibitor, so they leave out any entropy that crowding takes. Estimated vibrations come from a rule of ours, which turns a gas's rigid motions into soft vibrations and is fitted to calculated ones, so their prefactors are only typical ones. On 919 calculated states, most of them outside that fit, it misses the free energy's thermal part by 12% on average (about 13-fold in a rate at 280 °C), and by far more with bulky ligands, so it's shifted to match a like calculated state where there is one. Every site is taken to cover 0.2 nm², to match the calculated one, to ignore its neighbours and to trap each molecule that strikes it while it's empty. Desorption follows from that by detailed balance. “At once” marks a constant over kT/h, about 10¹³ s⁻¹, where this theory fails and no spread is given. A reaction's rate is how fast an unreacted site is converted for good, if that were its only reaction. A product can fall back until its by-product leaves, or until a further step uses it up, which is assumed to take a second. Only the time that a site spends unreacted is counted, so a rate can exceed that step's. A reaction with no barrier, whose product lies below the bound molecule, is taken straight from the gas, with no wait as that molecule, so its rate is an upper limit. The rate includes the wait for a molecule, so it can't exceed the collisions, and methods that all reach that limit may still differ on the barrier. Tunnelling, other conformers and a weakly bound molecule's free gliding are left out, so the spread isn't the whole error. These are single steps on an ideal face, and not rates of growth."}, "known_errors": ["This method's transition states missed our check against measurements: r²SCAN+rVV10 put 18 of 19, mostly of small molecules on silicon and metals, lower against the gas than experiments do, and was off by 0.38 eV on average (76% of their mean size, or 3.7 decades in a rate at 250 °C), and rev-vdW-DF2 by 0.30 eV (59%). A second check judged r²SCAN+rVV10's mean errors by pass marks that we fixed beforehand. Its measurements are mostly of small molecules, and its desorptions mostly of weakly bound ones, near 200 K. The 55 free-energy barriers to desorption from metals were 22% off, mostly too high, which passes, but is no better than guessing one value for all (rev-vdW-DF2 was 30% off, mostly too low, and misses). Without Au and Ag r²SCAN+rVV10's error is 32%, which would miss. The 31 on bare oxides and graphite were 18% off, which passes (rev-vdW-DF2 was 29% off, and misses). The 20 prefactors of desorption were 1.5 decades off, mostly too high, which only just passes, but is no better than guessing one value for all. The 16 free-energy barriers to a first reaction on metals were 26% off, mostly too low, which misses (rev-vdW-DF2 was 26% off, mostly too low, and misses). The 14 free-energy barriers to a layer's decomposition on metals were 51% off, mostly too high, which misses, and is no better than guessing one value for all (rev-vdW-DF2 was 50% off, and misses). The worst was four times too high, in a perfect layer that left its fragments no free site, and 3 more layers gave no value. The 10 chances that a precursor reacts at a collision were 4.2 decades off, too high in 8, which misses, and is no better than guessing one value for all (rev-vdW-DF2 was 4.0 decades off, too high in 8, and misses). About half of those references are our estimates from the dose that saturates a face, whereas the calculation is for its best site. The 12 chances that H₂ or CH₄ reacts at a collision with a metal were 1.6 decades off, too high in 12, which passes (rev-vdW-DF2 was 1.0 decades off, too high in 10, and passes). The 43 full layers' densities were 27% off, which misses. On metals the outcome was right for 42 of 43 molecules that react on heating, and 18 of 27 that leave whole, which misses. Another 5 of its slowest cases hadn't ended. No rate was checked for a precursor of Mo, Ru or Hf, on a native oxide, or for any precursor on a layer.", "The layer is one packing in a small periodic cell, on an ideal slab, and a missing molecule repeats in every cell. A real layer has a range of gaps, and boundaries and dirt, and can spread aside to make room. A co-reactant can also change it, as by hydrolysing a silane's remaining ligands. So these numbers don't say whether a real film grows. No barrier in a layer has been checked against a measurement.", "Forty cases on layers were searched again, from another seed and with twice the effort. In r²SCAN+rVV10, 76 bound states moved by 0.06 eV on average (5% of the binding), and three were lower by 0.2 to 0.9 eV. 126 reactions' tops moved by 0.15 eV (13% of their mean distance from the gas's level): 12 were lower by 0.2 to 1.3 eV, and 14 higher by 0.2 to 1.0. So the fastest rate at 250 °C moved over a hundredfold on 17 of 75 faces. Both searches share their potentials and their rules for sites, and can miss the same path.", "Outside the rates, energies are electronic ones, extrapolated to no smearing, with no zero-point, thermal or entropy terms and no spin–orbit coupling. They hold for this slab and coverage, and the slab's size wasn't varied for this case.", "These are calculated steps on ideal slabs, and no forecast of whether or where a film grows, even where the methods agree. A rule that we built on such steps called 22 of 50 published cases of selective deposition rightly (44%), where always saying “no selectivity” gets 25."], "on_the_full_layer": {"the_layer_alone": {"room_above_the_roomiest_site_Å": 4.0, "work_function_eV": 3.37, "dipole_e_Å": 1.27}, "binding": {"notes_on_the_results": {"doubts": ["No sound bound state of the whole precursor was found, but a pose reacted as DFT relaxed it."]}}, "reactions": [{"sort": "scission of its Mo–Cl bond", "equation": "MoO₂Cl₂ → MoO₂Cl* + Cl*", "outcome": "No barrier to the change of bonds was calculated, since in the learned potential this path's top lay over 0.4 eV under the gas, and the precursor didn't stay whole at its start.", "values": [{"quantity": "reaction energy with all the products on the surface, from the layer and the gas apart", "eV": {"r²SCAN+rVV10": -5.55, "optB88-vdW": -4.95, "rev-vdW-DF2": -4.94}, "agreement": "The slab's 3 methods with dispersion agree on the sign, and span 0.61 eV, or 11% of r²SCAN+rVV10's value."}], "states": [{"state": "the products on the surface", "energy_eV": -5.55, "lengths_Å": {"Mo153–Cl156": 3.67, "Mo153–Mo74": 2.5, "Cl156–Mo73": 2.6}, "height_of_its_Mo_above_the_undisturbed_layer's_highest_heavy_atom_Å": -2.6, "bonded_neighbours_Å": {"Mo73": "Cl156 2.60, 11 Mo at 2.62 to 3.25", "Mo74": "O154 2.13, 11 Mo at 2.50 to 3.21", "Mo153": "O155 2.06, O154 2.08, Cl157 2.34, Mo74 2.50, Mo78 2.68, Mo79 2.69, Mo73 3.01", "Cl156": "Mo69 2.45, Mo70 2.52, Mo73 2.60"}, "bader_charges_e": {"Mo73": 0.25, "Mo74": 0.29, "Mo153": 1.0, "Cl156": -0.65}, "work_function_eV": 3.66, "dipole_e_Å": 1.0}], "positions_Å": {"the products on the surface": "Mo69 3.89 8.66 12.61; Mo70 3.38 5.87 12.61; Mo73 1.13 7.99 12.76; Mo74 0.79 5.39 12.58; Mo78 -1.48 7.65 12.53; Mo79 -1.98 4.85 12.77; Mo83 -4.20 6.96 12.69; Mo85 0.32 2.74 12.66; Mo153 -0.50 6.21 14.56; O154 -0.30 4.22 13.99; O155 -2.45 6.58 14.01; Cl156 2.95 7.46 14.53; Cl157 0.64 5.84 16.57"}}, {"sort": "the reaction of a pose as DFT relaxed it", "equation": "MoO₂Cl₂ → its products* (Mo–O parted and Mo–Cl parted)", "outcome": "A pose that the learned potential had reached from the gas, with springs keeping the precursor whole, reacted as DFT relaxed it. No barrier before that pose was searched for.", "values": [{"quantity": "reaction energy with all the products on the surface, from the layer and the gas apart", "eV": {"r²SCAN+rVV10": -6.02, "optB88-vdW": -5.38, "rev-vdW-DF2": -5.31}, "agreement": "The slab's 3 methods with dispersion agree on the sign, and span 0.71 eV, or 12% of r²SCAN+rVV10's value."}], "states": [{"state": "the products on the surface", "energy_eV": -6.02, "height_of_its_Mo_above_the_undisturbed_layer's_highest_heavy_atom_Å": -2.7, "bonded_neighbours_Å": {"Mo153": "O155 2.07, Cl157 2.36, Cl156 2.68, Mo70 2.49, Mo73 2.55, Mo74 2.67, Mo69 2.93"}, "bader_charges_e": {"Mo153": 0.77}, "work_function_eV": 3.79, "dipole_e_Å": 0.89}]}], "not_searched": ["No further reaction was searched, since in the learned potential the precursor reacts freely with the face itself."], "rates": {"celsius": [250, 400, 550], "gas_pressure_Pa": 10, "log10_collisions_with_a_site_per_second": [4.2, 4.2, 4.1], "reactions": [{"equation": "MoO₂Cl₂ → MoO₂Cl* + Cl*", "note": "No barrier was found on the path to its product, so its rate is an upper limit.", "vibrations": "from the clean face", "log10_chance_that_a_colliding_molecule_reacts_before_it_leaves": {"r²SCAN+rVV10": [0.0, 0.0, 0.0], "rev-vdW-DF2": [0.0, 0.0, 0.0], "optB88-vdW": [0.0, 0.0, 0.0], "spread": [0.0, 0.0, 0.0]}, "log10_rate_per_site_per_second_if_it_were_the_only_reaction": {"r²SCAN+rVV10": [4.2, 4.2, 4.1], "rev-vdW-DF2": [4.2, 4.2, 4.1], "optB88-vdW": [4.2, 4.2, 4.1], "spread": [0.0, 0.0, 0.0]}}, {"equation": "MoO₂Cl₂ → its products* (Mo–O parted and Mo–Cl parted)", "note": "No barrier was found on the path to its product, so its rate is an upper limit.", "vibrations": "estimated", "log10_rate_per_site_per_second_if_it_were_the_only_reaction": {"r²SCAN+rVV10": [4.2, 4.2, 4.1], "rev-vdW-DF2": [4.2, 4.2, 4.1], "optB88-vdW": [4.2, 4.2, 4.1], "spread": [0.0, 0.0, 0.0]}}]}}, "on_the_layer_with_one_molecule_missing": {"the_layer_alone": {"room_above_the_roomiest_site_Å": 4.7, "work_function_eV": 3.78, "dipole_e_Å": 0.93}, "binding": {"value": {"quantity": "adsorption energy of the whole precursor, which is negative where it binds", "eV": {"r²SCAN+rVV10": -4.96, "optB88-vdW": -4.45, "rev-vdW-DF2": -4.45}, "agreement": "The slab's 3 methods with dispersion agree on the sign, and span 0.51 eV, or 10% of r²SCAN+rVV10's value."}, "held_by": "bonding of its Mo to the face's Mo, bonding of its O to the face's Mo and bonding of its Cl to the face's Mo", "shortest_distances_Å": {"its Mo to the face's Mo": 2.54}, "height_of_its_Mo_above_the_undisturbed_layer's_highest_heavy_atom_Å": -2.4, "bader_charge_of_the_bound_molecule_e": -2.29}, "reactions": [{"sort": "scission of its Mo–Cl bond", "equation": "MoO₂Cl₂ → MoO₂Cl* + Cl*", "outcome": "No barrier to the change of bonds was calculated, since in the learned potential this path's top lay over 0.4 eV under the gas, and the precursor didn't stay whole at its start.", "values": [{"quantity": "reaction energy with all the products on the surface, from the layer and the gas apart", "eV": {"r²SCAN+rVV10": -5.58, "optB88-vdW": -5.07, "rev-vdW-DF2": -5.05}, "agreement": "The slab's 3 methods with dispersion agree on the sign, and span 0.53 eV, or 9% of r²SCAN+rVV10's value."}], "states": [{"state": "the products on the surface", "energy_eV": -5.58, "lengths_Å": {"Mo121–Cl124": 4.14, "Mo121–Mo86": 2.36, "Cl124–Mo86": 3.58}, "height_of_its_Mo_above_the_undisturbed_layer's_highest_heavy_atom_Å": -2.4, "bonded_neighbours_Å": {"Mo86": "11 Mo at 2.36 to 3.13", "Mo121": "O122 1.93, O123 2.03, Cl125 2.32, Mo86 2.36, Mo87 2.60, Mo68 3.13, Mo82 3.27", "Cl124": "Mo80 2.47, Mo85 2.60, Mo81 2.60"}, "bader_charges_e": {"Mo86": 0.01, "Mo121": 1.22, "Cl124": -0.65}, "work_function_eV": 4.0, "dipole_e_Å": 0.72}], "positions_Å": {"the products on the surface": "Mo68 -2.63 -0.57 12.65; Mo69 -3.10 -3.29 12.65; Mo80 3.11 3.31 12.61; Mo81 2.64 0.56 12.64; Mo82 2.26 -2.04 12.72; Mo85 0.41 2.74 12.67; Mo86 -0.03 0.08 12.63; Mo87 -0.37 -2.90 12.65; Mo121 -0.27 -1.19 14.61; O122 1.06 -2.55 14.30; O123 -1.98 -2.09 13.99; Cl124 2.09 2.21 14.57; Cl125 -0.94 -0.01 16.49"}}, {"sort": "the reaction of a pose as DFT relaxed it", "equation": "MoO₂Cl₂ → its products* (Mo–Cl parted)", "outcome": "A pose that the learned potential had reached from the gas, with springs keeping the precursor whole, reacted as DFT relaxed it. No barrier before that pose was searched for.", "values": [{"quantity": "reaction energy with all the products on the surface, from the layer and the gas apart", "eV": {"r²SCAN+rVV10": -5.65, "optB88-vdW": -5.17, "rev-vdW-DF2": -5.14}, "agreement": "The slab's 3 methods with dispersion agree on the sign, and span 0.51 eV, or 9% of r²SCAN+rVV10's value."}], "states": [{"state": "the products on the surface", "energy_eV": -5.65, "height_of_its_Mo_above_the_undisturbed_layer's_highest_heavy_atom_Å": -2.5, "bonded_neighbours_Å": {"Mo121": "O123 2.00, O122 2.14, Mo87 2.27, Mo82 2.66, Mo86 3.03, Mo83 3.30, Cl124 2.50, Cl125 2.58"}, "bader_charges_e": {"Mo121": 1.12}, "work_function_eV": 3.83, "dipole_e_Å": 0.87}]}], "not_searched": ["No further reaction was searched, since in the learned potential the precursor reacts freely with the face itself."], "note_on_the_rates": "The bound precursor hardly leaves at these temperatures, so its metal is taken up however slowly it then reacts.", "rates": {"celsius": [250, 400, 550], "gas_pressure_Pa": 10, "log10_collisions_with_a_site_per_second": [4.2, 4.2, 4.1], "the_whole_molecule": {"vibrations": "estimated", "entropy_of_adsorption_J_per_mol_K_at_400_C_and_1_bar": -196, "desorption": {"log10_prefactor_per_second_at_400_C": 18.2, "arrhenius_activation_energy_eV_at_400_C": {"r²SCAN+rVV10": 4.85, "rev-vdW-DF2": 4.33, "optB88-vdW": 4.34}, "log10_rate_constant_per_second": {"r²SCAN+rVV10": [-28.5, -18.1, -11.5], "rev-vdW-DF2": [-23.6, -14.3, -8.4], "optB88-vdW": [-23.7, -14.3, -8.4], "spread": [4.9, 3.8, 3.1]}}, "log10_share_of_sites_taken_if_it_did_not_react": {"r²SCAN+rVV10": [0.0, 0.0, 0.0], "rev-vdW-DF2": [0.0, 0.0, 0.0], "optB88-vdW": [0.0, 0.0, 0.0], "spread": [0.0, 0.0, 0.0]}}, "reactions": [{"equation": "MoO₂Cl₂ → MoO₂Cl* + Cl*", "note": "No barrier was found on the path to its product, so its rate is an upper limit.", "vibrations": "from the clean face and estimated", "log10_chance_that_a_colliding_molecule_reacts_before_it_leaves": {"r²SCAN+rVV10": [0.0, 0.0, 0.0], "rev-vdW-DF2": [0.0, 0.0, 0.0], "optB88-vdW": [0.0, 0.0, 0.0], "spread": [0.0, 0.0, 0.0]}, "log10_rate_per_site_per_second_if_it_were_the_only_reaction": {"r²SCAN+rVV10": [4.2, 4.2, 4.1], "rev-vdW-DF2": [4.2, 4.2, 4.1], "optB88-vdW": [4.2, 4.2, 4.1], "spread": [0.0, 0.0, 0.0]}}, {"equation": "MoO₂Cl₂ → its products* (Mo–Cl parted)", "note": "No barrier was found on the path to its product, so its rate is an upper limit.", "vibrations": "estimated", "log10_rate_per_site_per_second_if_it_were_the_only_reaction": {"r²SCAN+rVV10": [4.2, 4.2, 4.1], "rev-vdW-DF2": [4.2, 4.2, 4.1], "optB88-vdW": [4.2, 4.2, 4.1], "spread": [0.0, 0.0, 0.0]}}]}}, "run_times": ["annealing of the layer with the learned potential PET-MAD and D3(BJ), 2 runs (120 to 152 atoms): 360 to 432 s each on 16 vCPUs (AMD EPYC, Intel Xeon).", "search for the precursor's poses on the layer with the learned potential PET-MAD and D3(BJ), 2 runs (125 to 157 atoms): 736 to 1,333 s each on 16 vCPUs (AMD EPYC).", "search for the precursor's reaction in the layer with the learned potential PET-MAD and D3(BJ), 2 runs (125 to 157 atoms): 1,307 to 3,148 s each on 16 vCPUs (AMD EPYC, Intel Xeon).", "r²SCAN+rVV10 relaxation of a molecule in the DFT code, with the learned potential PET-MAD choosing the steps (5 atoms): 22 s on 8 vCPUs (AMD EPYC).", "r²SCAN+rVV10 single point of a molecule in the DFT code, with a search for lower electronic states (5 atoms): 33 s on 8 vCPUs (AMD EPYC).", "r²SCAN+rVV10 relaxation, with the learned potential PET-MAD choosing the steps, 10 runs (120 to 157 atoms): 202 to 2,088 s each on 16 vCPUs (AMD EPYC, Intel Xeon).", "r²SCAN+rVV10 single point, with a search for lower electronic states, 7 runs (120 to 157 atoms): 958 to 3,566 s each on 16 vCPUs (AMD EPYC, Intel Xeon).", "rev-vdW-DF2 single point, with a search for lower electronic states, 7 runs (120 to 157 atoms): 452 to 1,912 s each on 16 vCPUs (AMD EPYC, Intel Xeon).", "optB88-vdW single point, with a search for lower electronic states, 7 runs (120 to 157 atoms): 431 to 1,987 s each on 16 vCPUs (AMD EPYC, Intel Xeon).", "rev-vdW-DF2 single point of a molecule in the DFT code, with a search for lower electronic states (5 atoms): 16 s on 8 vCPUs (AMD EPYC).", "optB88-vdW single point of a molecule in the DFT code, with a search for lower electronic states (5 atoms): 15 s on 8 vCPUs (AMD EPYC).", "anneals by molecular dynamics, and relaxations with a learned potential, and not DFT (125 atoms): 151 s on one shared H100."]}